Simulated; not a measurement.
{"formula": "Na2SiO2(OH)2·4H2O", "space_group": "P-1", "property": "self-trapping of a carrier as a small polaron", "of": {"carrier": "electron"}, "method": {"name": "r²SCAN+rVV10 supercell at one k-point, searched from several distortions in PBEsol, with the carrier's self-interaction avoided by taking its energy from an orbital of the distorted, neutral cell and its forces from a run with a twentieth of it", "program": "VASP 6.6.1, with our DFT code for the permittivities", "known_error": "In 34 cases in oxides and halides, of which only three were free holes, it agreed with measurement on whether a carrier traps itself."}, "notes": ["A starting distortion around a single atom was calculated for Na, and for no other element.", "Only a few of the crystal's bonds and sites were distorted, so a trap elsewhere isn't ruled out.", "The remaining notes are on the crystal's structure and ground state.", "The gap in r²SCAN+rVV10 is typically 20 to 30% too narrow, by our tests."], "structure": {"cell": {"a": 6.593, "b": 7.843, "c": 8.425, "alpha": 108.71, "beta": 98.05, "gamma": 105.1}, "sites": [["Na", "2i", 0.129, 0.3133, 0.1612], ["Na", "2i", 0.3168, 0.5429, 0.6502], ["H", "2i", 0.0062, 0.8437, 0.2143], ["H", "2i", 0.0703, 0.7697, 0.5797], ["H", "2i", 0.1395, 0.1671, 0.4131], ["H", "2i", 0.1533, 0.469, 0.8915], ["H", "2i", 0.2488, 0.1908, 0.8454], ["H", "2i", 0.2821, 0.9181, 0.4399], ["H", "2i", 0.2912, 0.6869, 0.9879], ["H", "2i", 0.3846, 0.6795, 0.4051], ["H", "2i", 0.422, 0.139, 0.0422], ["H", "2i", 0.4586, 0.68, 0.2385], ["Si", "2i", 0.4699, 0.0359, 0.2667], ["O", "2i", 0.0868, 0.2745, 0.4215], ["O", "2i", 0.1286, 0.2398, 0.8729], ["O", "2i", 0.1722, 0.5959, 0.8868], ["O", "2i", 0.2598, 0.9761, 0.3511], ["O", "2i", 0.3254, 0.8167, 0.5766], ["O", "2i", 0.3847, 0.1541, 0.1551], ["O", "2i", 0.4198, 0.5964, 0.3032], ["O", "2i", 0.4876, 0.1483, 0.857]], "relaxed_in": "r²SCAN+rVV10", "starting_structure": "a calculated one from the Materials Project"}, "values": {"trapping_energy_eV": 0.0}, "ground_state": {"method": "r²SCAN+rVV10", "program": "our DFT code", "energy_above_hull_meV_per_atom": 3, "magnetic_order": "none"}, "notes_on_the_results": {"notes": ["The supercell has 126 atoms, and its images lie 9.5 Å apart. In that cell, at one mean-value k-point, away from Γ, VASP relaxed three starting distortions with PBEsol, in which none bound the electron, and then the likeliest of them with r²SCAN+rVV10. In r²SCAN+rVV10, at that k-point, the undistorted cell's lowest empty orbital is 69% on O, 16% on Na and 11% on H, counting only what lies within spheres about the atoms, which would miss much of it if it is s-like.", "No self-trapped electron was found. From the likeliest starting structure it spread too far to count as localised in both functionals, even when the forces that it exerts on the atoms were artificially increased. So the trapping energy is given as 0. A large polaron, wider than the cell, isn't ruled out."]}, "run_times": {"this_property": ["Our DFT code, r²SCAN single point, 2 runs (42 atoms): 7 s (36 k-points) and 17 s (120 k-points) on 16 vCPUs (AMD EPYC).", "Our DFT code, r²SCAN single point with band energies, 2 runs (42 atoms, 36 k-points): 11 s (bands at 30 k-points) and 21 s (bands at 145 k-points) on 16 vCPUs (AMD EPYC).", "Our DFT code, r²SCAN DFPT Γ-point phonons, permittivity and Born charges with their ground state (42 atoms, 36 k-points, further k-points of its own for the field's response): 87 s on 16 vCPUs (AMD EPYC)."]}}